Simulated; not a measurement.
{"pair": "Al–La", "atomic_numbers": [13, 57], "series": ["Short-range repulsion between Al and another atom", "Short-range repulsion between La and another atom"], "about": "The energy of two neutral atoms as they're pushed together, over that of the separate atoms in the same method. It sets how an ion scatters and slows in plasma etching, sputtering and implantation. Each value is that of the lowest electronic state found with the nuclei at rest. A real collision can be too fast to stay in that state, and can eject electrons, and in a solid the neighbours change the last few eV.", "method": "All-electron calculations in PySCF, spin-unrestricted, with scalar relativity (spin-free X2C), Gaussian nuclei, density fitting and no spin–orbit coupling. The basis is Dyall's uncontracted all-electron triple-zeta one, to which we added even-tempered diffuse functions, and d and f functions in its gaps. It has no counterpoise correction. Of the functionals, r²SCAN is the main one, and only ωB97M-V has a term for dispersion.", "search": "At each distance r²SCAN searched the spins and the numbers of filled σ, π, δ and φ orbitals, in the like double-zeta basis, with real orbitals and the symmetry C2v. It moved one electron at a time, tried the neighbouring distances' configurations and orbitals, and tried opposite spins on the two atoms. The other methods ranked up to twelve of its configurations within 2 eV of its lowest, in that basis. Its own lowest few and each of theirs were then run in the triple-zeta basis, where each method gives its lowest. They all start from r²SCAN's orbitals, so they can miss a state that it puts higher or lacks, as where Hartree–Fock would part the two spins further, or slide into another of the same symmetry. No solution's stability was tested, so one may be a saddle point, and too high. For each free atom, up to eight within 2 eV were run in every method. A d-block atom was also run from every high-spin filling of its s and d orbitals, and of their hybrids. Under about 100 eV, Hartree–Fock then made a like search of its own for the pair, and gives the lower of its two results. MP2 and CCSD(T) weren't run on that search's states.", "correlated_methods": "CCSD(T) is unrestricted MP2 in the triple-zeta basis, plus the difference between CCSD(T) and MP2 in the double-zeta one, without its highest empty orbitals. For the pair it's the lowest over the configurations that are lowest in r²SCAN, ωB97M-V or MP2. A run with an amplitude over 0.6 has broken down, and isn't counted, for the pair or for an atom. CCSD(T) also needs the same Hartree–Fock determinant in both bases. So under 100 eV it isn't given where a jump in the difference between their MP2 correlation energies suggests otherwise, as at about 0.2% of points. MP2 and CCSD(T) correlate the outer 32 of the 70 electrons, and are given only at distances where a gap still lies between those and the rest. In MP2 tests of four heavy pairs that freeze shallow shells, that raised the repulsion by up to 4% at 20 to 110 eV, and by up to 16% at a few eV.", "formulas": "ZBL, Kr–C and Molière aren't calculations of this pair. They're the general screened Coulomb formulas that simulators of sputtering and implantation use, with the last two on Firsov's screening length, as in SDTrimSP's manual (Mutzke et al., report IPP 2019-02).", "numerical_checks": "A sample of 89 pairs was searched again, about twice as widely. Atoms with open d shells are the hardest to search, and there is one such atom in 39 of those pairs, and two in 14. Of the sample's 1845 distances, the second search was over 0.05 eV lower at 5 (at worst by 0.08 eV, for Mg–La at 2.2 Å, or 4% of its energy of 2.11 eV), and the first at 4 (at worst by 0.12 eV, for Br–Zr at 2 Å, or 7.1% of its energy of -1.67 eV). At 24 test geometries of 12 pairs, a much finer grid, exact integrals on the same density, and dropping fewer nearly dependent functions each moved r²SCAN's repulsion by at most 0.004 eV, and at most 0.7%.", "lab_check": "This sort of pair hasn't been checked against measurements, which we have only for pairs of noble gases. Pairs of noble gases missed our check against 26 curves of 14 pairs, which were fitted to the scattering of fast beams between 1954 and 1974, and mostly come from one review (Leonas, Sov. Phys. Usp. 15, 266 (1973)). At the middles of those curves, from 0.4 to 78 eV, r²SCAN's closest approach is off by a mean 5.4% (the mark was 5%, the signed mean is +3.7% and the worst 13%), CCSD(T)'s by 5.4% and the ZBL formula's by 9.7%. In its changes between pairs, of a mean 0.61 Å, r²SCAN is off by 21% (the mark was a third), with the right sign in 219 of the 222 over 0.1 Å.", "doubts": ["CCSD(T) puts the free La atom's configuration that is lowest in r²SCAN 0.5 eV over another. So the two methods' curves end in unlike atoms, and r²SCAN's last few eV are less sure, as are the formulas' errors against them."], "free_atoms_in_r²SCAN": {"Al": {"spin": 1, "highest_filled_level_eV": -3.33}, "La": {"spin": 3, "highest_filled_level_eV": -2.94, "spin_in_other_methods": {"LDA": 1, "PBE0": 1, "ωB97M-V": 1, "MP2": 1, "CCSD(T)": 1}}}, "energies_eV": [{"distance_Å": 0.25, "r²SCAN": 7722.8, "LDA": 7704.7, "PBE0": 7720.9, "ωB97M-V": 7724.9, "Hartree–Fock": 7739.7, "MP2": 7732.9, "CCSD(T)": 7734.4, "ZBL": 7921.6, "Kr–C": 7679.9, "Molière": 7677.1}, {"distance_Å": 0.3, "r²SCAN": 5135.4, "LDA": 5119.9, "PBE0": 5134.2, "ωB97M-V": 5138.0, "Hartree–Fock": 5152.1, "MP2": 5146.0, "CCSD(T)": 5147.0, "ZBL": 5151.1, "Kr–C": 5019.0, "Molière": 5192.8}, {"distance_Å": 0.35, "r²SCAN": 3510.6, "LDA": 3496.3, "PBE0": 3509.2, "ωB97M-V": 3512.7, "Hartree–Fock": 3526.9, "MP2": 3519.4, "ZBL": 3495.2, "Kr–C": 3415.5, "Molière": 3676.1}, {"distance_Å": 0.4, "r²SCAN": 2451.6, "LDA": 2438.9, "PBE0": 2450.8, "ωB97M-V": 2453.8, "Hartree–Fock": 2468.7, "MP2": 2458.8, "CCSD(T)": 2460.8, "ZBL": 2451.8, "Kr–C": 2397.2, "Molière": 2687.2}, {"distance_Å": 0.45, "r²SCAN": 1767.5, "LDA": 1756.2, "PBE0": 1767.1, "ωB97M-V": 1769.7, "Hartree–Fock": 1784.6, "MP2": 1774.3, "CCSD(T)": 1776.4, "ZBL": 1766.5, "Kr–C": 1724.7, "Molière": 2010.3}, {"distance_Å": 0.5, "r²SCAN": 1316.2, "LDA": 1305.9, "PBE0": 1316.1, "ωB97M-V": 1318.1, "Hartree–Fock": 1332.8, "MP2": 1322.8, "CCSD(T)": 1324.7, "ZBL": 1301.0, "Kr–C": 1266.5, "Molière": 1529.9}, {"distance_Å": 0.6, "r²SCAN": 777.3, "LDA": 769.3, "PBE0": 777.3, "ωB97M-V": 778.6, "Hartree–Fock": 791.1, "MP2": 782.7, "CCSD(T)": 784.1, "ZBL": 743.1, "Kr–C": 717.8, "Molière": 918.8}, {"distance_Å": 0.7, "r²SCAN": 468.0, "LDA": 461.9, "PBE0": 468.3, "ωB97M-V": 469.4, "Hartree–Fock": 479.2, "MP2": 472.0, "CCSD(T)": 473.2, "ZBL": 447.2, "Kr–C": 428.4, "Molière": 570.3}, {"distance_Å": 0.8, "r²SCAN": 291.8, "LDA": 287.3, "PBE0": 292.5, "ωB97M-V": 293.2, "Hartree–Fock": 301.3, "MP2": 295.3, "CCSD(T)": 296.2, "ZBL": 279.7, "Kr–C": 265.8, "Molière": 362.0}, {"distance_Å": 0.9, "r²SCAN": 192.5, "LDA": 189.0, "PBE0": 193.3, "ωB97M-V": 193.9, "Hartree–Fock": 200.7, "MP2": 195.9, "CCSD(T)": 196.4, "ZBL": 180.3, "Kr–C": 169.9, "Molière": 233.6}, {"distance_Å": 1.0, "r²SCAN": 133.8, "LDA": 131.1, "PBE0": 134.6, "ωB97M-V": 135.0, "Hartree–Fock": 140.5, "MP2": 136.8, "CCSD(T)": 137.1, "ZBL": 119.0, "Kr–C": 111.0, "Molière": 152.7}, {"distance_Å": 1.1, "r²SCAN": 95.49, "LDA": 93.3, "PBE0": 96.05, "ωB97M-V": 96.56, "Hartree–Fock": 101.0, "MP2": 97.9, "CCSD(T)": 98.21, "ZBL": 80.26, "Kr–C": 73.84, "Molière": 100.8}, {"distance_Å": 1.2, "r²SCAN": 67.95, "LDA": 65.83, "PBE0": 68.35, "ωB97M-V": 68.85, "Hartree–Fock": 72.83, "MP2": 69.87, "CCSD(T)": 70.21, "ZBL": 55.12, "Kr–C": 49.76, "Molière": 67.14}, {"distance_Å": 1.3, "r²SCAN": 47.13, "LDA": 44.88, "PBE0": 47.22, "ωB97M-V": 47.3, "Hartree–Fock": 51.75, "MP2": 48.02, "CCSD(T)": 48.38, "ZBL": 38.47, "Kr–C": 33.89, "Molière": 45.02}, {"distance_Å": 1.4, "r²SCAN": 31.79, "LDA": 29.89, "PBE0": 31.87, "ωB97M-V": 31.91, "Hartree–Fock": 35.87, "MP2": 32.57, "CCSD(T)": 32.92, "ZBL": 27.26, "Kr–C": 23.28, "Molière": 30.36}, {"distance_Å": 1.5, "r²SCAN": 21.13, "LDA": 19.53, "PBE0": 21.21, "ωB97M-V": 21.23, "Hartree–Fock": 24.76, "MP2": 21.83, "CCSD(T)": 22.15, "ZBL": 19.59, "Kr–C": 16.09, "Molière": 20.58}, {"distance_Å": 1.6, "r²SCAN": 13.82, "LDA": 12.48, "PBE0": 13.91, "ωB97M-V": 13.91, "Hartree–Fock": 17.1, "MP2": 14.46, "CCSD(T)": 14.76, "ZBL": 14.26, "Kr–C": 11.19, "Molière": 14.02}, {"distance_Å": 1.8, "r²SCAN": 5.444, "LDA": 4.453, "PBE0": 5.53, "ωB97M-V": 5.562, "Hartree–Fock": 8.296, "MP2": 5.973, "CCSD(T)": 6.238, "ZBL": 7.812, "Kr–C": 5.485, "Molière": 6.574}, {"distance_Å": 2.0, "r²SCAN": 1.524, "LDA": 0.705, "PBE0": 1.589, "ωB97M-V": 1.676, "Hartree–Fock": 4.141, "MP2": 1.916, "CCSD(T)": 2.161, "ZBL": 4.452, "Kr–C": 2.726, "Molière": 3.122}, {"distance_Å": 2.2, "r²SCAN": -0.256, "LDA": -0.989, "PBE0": -0.229, "ωB97M-V": -0.098, "Hartree–Fock": 1.651, "MP2": -0.016, "CCSD(T)": 0.21, "ZBL": 2.618, "Kr–C": 1.369, "Molière": 1.497}, {"distance_Å": 2.4, "r²SCAN": -1.139, "LDA": -1.735, "PBE0": -1.123, "ωB97M-V": -0.78, "Hartree–Fock": 0.195, "MP2": -0.813, "CCSD(T)": -0.622, "ZBL": 1.58, "Kr–C": 0.694, "Molière": 0.724}], "closest_approach": {"about": "The turning point of a head-on collision with that energy in the centre-of-mass frame, by interpolating each method's energies.", "values": [{"energy_eV": 1, "distance_Å": {"r²SCAN": 2.045, "LDA": 1.977, "PBE0": 2.05, "ωB97M-V": 2.058, "Hartree–Fock": 2.264, "MP2": 2.075, "CCSD(T)": 2.099, "ZBL": 2.588, "Kr–C": 2.292, "Molière": 2.311}, "formulas'_errors_in_%_of_r²SCAN's_distance": {"ZBL": 26.6, "Kr–C": 12.1, "Molière": 13.0}, "of_the_methods_but_Hartree–Fock": {"spread_in_%_of_r²SCAN's_distance": 6.0, "against_ZBL": "all stop the atoms closer together"}}, {"energy_eV": 3, "distance_Å": {"r²SCAN": 1.905, "LDA": 1.861, "PBE0": 1.91, "ωB97M-V": 1.913, "Hartree–Fock": 2.082, "MP2": 1.931, "CCSD(T)": 1.945, "ZBL": 2.148, "Kr–C": 1.972, "Molière": 2.011}, "formulas'_errors_in_%_of_r²SCAN's_distance": {"ZBL": 12.7, "Kr–C": 3.5, "Molière": 5.5}, "of_the_methods_but_Hartree–Fock": {"spread_in_%_of_r²SCAN's_distance": 4.4, "against_ZBL": "all stop the atoms closer together"}}, {"energy_eV": 10, "distance_Å": {"r²SCAN": 1.673, "LDA": 1.647, "PBE0": 1.675, "ωB97M-V": 1.675, "Hartree–Fock": 1.748, "MP2": 1.686, "CCSD(T)": 1.693, "ZBL": 1.716, "Kr–C": 1.631, "Molière": 1.689}, "formulas'_errors_in_%_of_r²SCAN's_distance": {"ZBL": 2.6, "Kr–C": -2.5, "Molière": 1.0}, "of_the_methods_but_Hartree–Fock": {"spread_in_%_of_r²SCAN's_distance": 2.8, "against_ZBL": "all stop the atoms closer together"}}, {"energy_eV": 30, "distance_Å": {"r²SCAN": 1.414, "LDA": 1.399, "PBE0": 1.415, "ωB97M-V": 1.415, "Hartree–Fock": 1.448, "MP2": 1.421, "CCSD(T)": 1.424, "ZBL": 1.372, "Kr–C": 1.332, "Molière": 1.403}, "formulas'_errors_in_%_of_r²SCAN's_distance": {"ZBL": -3.0, "Kr–C": -5.8, "Molière": -0.8}, "of_the_methods_but_Hartree–Fock": {"spread_in_%_of_r²SCAN's_distance": 1.7, "against_ZBL": "all stop the atoms farther apart"}}, {"energy_eV": 100, "distance_Å": {"r²SCAN": 1.086, "LDA": 1.08, "PBE0": 1.088, "ωB97M-V": 1.09, "Hartree–Fock": 1.103, "MP2": 1.094, "CCSD(T)": 1.095, "ZBL": 1.044, "Kr–C": 1.025, "Molière": 1.102}, "formulas'_errors_in_%_of_r²SCAN's_distance": {"ZBL": -3.9, "Kr–C": -5.6, "Molière": 1.5}, "of_the_methods_but_Hartree–Fock": {"spread_in_%_of_r²SCAN's_distance": 1.4, "against_ZBL": "all stop the atoms farther apart"}}, {"energy_eV": 300, "distance_Å": {"r²SCAN": 0.794, "LDA": 0.79, "PBE0": 0.794, "ωB97M-V": 0.795, "Hartree–Fock": 0.801, "MP2": 0.796, "CCSD(T)": 0.797, "ZBL": 0.785, "Kr–C": 0.774, "Molière": 0.843}, "formulas'_errors_in_%_of_r²SCAN's_distance": {"ZBL": -1.2, "Kr–C": -2.5, "Molière": 6.1}, "of_the_methods_but_Hartree–Fock": {"spread_in_%_of_r²SCAN's_distance": 0.8, "against_ZBL": "all stop the atoms farther apart"}}, {"energy_eV": 1000, "distance_Å": {"r²SCAN": 0.551, "LDA": 0.549, "PBE0": 0.551, "ωB97M-V": 0.551, "Hartree–Fock": 0.554, "MP2": 0.552, "CCSD(T)": 0.552, "ZBL": 0.546, "Kr–C": 0.54, "Molière": 0.583}, "formulas'_errors_in_%_of_r²SCAN's_distance": {"ZBL": -1.0, "Kr–C": -1.9, "Molière": 5.8}, "of_the_methods_but_Hartree–Fock": {"spread_in_%_of_r²SCAN's_distance": 0.6, "against_ZBL": "all stop the atoms farther apart"}}, {"energy_eV": 3000, "distance_Å": {"r²SCAN": 0.3714, "LDA": 0.3708, "PBE0": 0.3714, "ωB97M-V": 0.3715, "Hartree–Fock": 0.3722, "MP2": 0.3718, "CCSD(T)": 0.3713, "ZBL": 0.371, "Kr–C": 0.3679, "Molière": 0.3819}, "formulas'_errors_in_%_of_r²SCAN's_distance": {"ZBL": -0.1, "Kr–C": -1.0, "Molière": 2.8}, "of_the_methods_but_Hartree–Fock": {"spread_in_%_of_r²SCAN's_distance": 0.3, "against_ZBL": "they disagree on the sign"}}]}, "momentum_transfer_cross_section": {"about": "The classical scattering integral of 1 − cos θ over the impact area, at that energy in the centre-of-mass frame, by our own quadrature. A calculated curve counts only where it's positive, so the pair's attraction is left out. The nuclear stopping is the energy that the moving atom loses to one at rest, integrated over the impact area, and so is that area times half its loss in a head-on collision. It's for the elements' mean masses, and leaves out electronic stopping.", "values": [{"energy_eV": 100, "area_Å²": {"r²SCAN": 4.49, "LDA": 4.43, "PBE0": 4.5, "ωB97M-V": 4.51, "Hartree–Fock": 4.63, "MP2": 4.54, "CCSD(T)": 4.55, "ZBL": 4.05, "Kr–C": 3.89, "Molière": 4.44}, "formulas'_errors_in_%_of_r²SCAN's_area": {"ZBL": -9.9, "Kr–C": -13.3, "Molière": -1.3}, "nuclear_stopping": {"Al on La": {"energy_in_the_laboratory_eV": 119, "eV_Å²": {"r²SCAN": 146.0, "ZBL": 132.0}}, "La on Al": {"energy_in_the_laboratory_eV": 615, "eV_Å²": {"r²SCAN": 753.0, "ZBL": 678.0}}}}, {"energy_eV": 300, "area_Å²": {"r²SCAN": 2.49, "LDA": 2.46, "PBE0": 2.49, "ωB97M-V": 2.5, "Hartree–Fock": 2.54, "MP2": 2.51, "CCSD(T)": 2.51, "ZBL": 2.36, "Kr–C": 2.3, "Molière": 2.7}, "formulas'_errors_in_%_of_r²SCAN's_area": {"ZBL": -5.1, "Kr–C": -7.7, "Molière": 8.6}, "nuclear_stopping": {"Al on La": {"energy_in_the_laboratory_eV": 358, "eV_Å²": {"r²SCAN": 243.0, "ZBL": 230.0}}, "La on Al": {"energy_in_the_laboratory_eV": 1844, "eV_Å²": {"r²SCAN": 1250.0, "ZBL": 1190.0}}}}, {"energy_eV": 1000, "area_Å²": {"r²SCAN": 1.23, "LDA": 1.22, "PBE0": 1.23, "ωB97M-V": 1.23, "Hartree–Fock": 1.24, "MP2": 1.23, "CCSD(T)": 1.23, "ZBL": 1.19, "Kr–C": 1.17, "Molière": 1.38}, "formulas'_errors_in_%_of_r²SCAN's_area": {"ZBL": -2.8, "Kr–C": -4.8, "Molière": 12.5}, "nuclear_stopping": {"Al on La": {"energy_in_the_laboratory_eV": 1194, "eV_Å²": {"r²SCAN": 399.0, "ZBL": 388.0}}, "La on Al": {"energy_in_the_laboratory_eV": 6148, "eV_Å²": {"r²SCAN": 2050.0, "ZBL": 2000.0}}}}, {"energy_eV": 3000, "area_Å²": {"r²SCAN": 0.582, "LDA": 0.579, "PBE0": 0.582, "ωB97M-V": 0.582, "Hartree–Fock": 0.586, "MP2": 0.584, "CCSD(T)": 0.584, "ZBL": 0.579, "Kr–C": 0.569, "Molière": 0.641}, "formulas'_errors_in_%_of_r²SCAN's_area": {"ZBL": -0.5, "Kr–C": -2.2, "Molière": 10.1}, "nuclear_stopping": {"Al on La": {"energy_in_the_laboratory_eV": 3583, "eV_Å²": {"r²SCAN": 568.0, "ZBL": 565.0}}, "La on Al": {"energy_in_the_laboratory_eV": 18445, "eV_Å²": {"r²SCAN": 2920.0, "ZBL": 2910.0}}}}]}, "electronic_states": {"about": "In r²SCAN. The screening is the energy as a share of the bare nuclei's repulsion. The spin is the excess of electrons with one spin over those with the other, or 2S. Where S² is well over S(S + 1), the determinant mixes several spin states, and its spin needn't be the true ground state's. Other methods' spins are given where their lowest configuration's differs. A dipole is positive if the second atom's end is. The next configuration's energy is over the lowest's, and is given only where one that was run lies within 1 eV. It has to differ in its numbers of σ, π, δ or φ electrons, or of doubly filled orbitals.", "values": [{"distance_Å": 0.25, "screening": 0.181, "electrons": "27 σ, 29 π, 12 δ, 2 φ", "spin": 2, "S²": 3.0, "highest_filled_level_eV": -2.95, "dipole_D": 0.07, "spin_in_other_methods": {"LDA": 4, "PBE0": 4, "ωB97M-V": 4, "Hartree–Fock": 4, "MP2": 4, "CCSD(T)": 4}, "next_configuration_eV": 0.16, "starts_tried": 26}, {"distance_Å": 0.3, "screening": 0.144, "electrons": "27 σ, 30 π, 12 δ, 1 φ", "spin": 4, "S²": 6.0, "highest_filled_level_eV": -3.17, "dipole_D": -1.0, "next_configuration_eV": 0.61, "starts_tried": 24}, {"distance_Å": 0.35, "screening": 0.115, "electrons": "27 σ, 31 π, 12 δ", "spin": 2, "S²": 2.04, "highest_filled_level_eV": -2.84, "dipole_D": -4.22, "next_configuration_eV": 0.37, "starts_tried": 21}, {"distance_Å": 0.4, "screening": 0.0919, "electrons": "28 σ, 30 π, 12 δ", "spin": 2, "S²": 2.02, "highest_filled_level_eV": -3.05, "dipole_D": -3.51, "starts_tried": 19}, {"distance_Å": 0.45, "screening": 0.0745, "electrons": "28 σ, 30 π, 12 δ", "spin": 2, "S²": 2.01, "highest_filled_level_eV": -3.06, "dipole_D": -2.72, "starts_tried": 18}, {"distance_Å": 0.5, "screening": 0.0617, "electrons": "28 σ, 30 π, 12 δ", "spin": 2, "S²": 2.01, "highest_filled_level_eV": -3.1, "dipole_D": -2.1, "next_configuration_eV": 0.16, "starts_tried": 22}, {"distance_Å": 0.6, "screening": 0.0437, "electrons": "30 σ, 29 π, 11 δ", "spin": 2, "S²": 2.01, "highest_filled_level_eV": -3.62, "dipole_D": 3.09, "spin_in_other_methods": {"Hartree–Fock": 4}, "starts_tried": 20}, {"distance_Å": 0.7, "screening": 0.0307, "electrons": "30 σ, 30 π, 10 δ", "spin": 4, "S²": 6.01, "highest_filled_level_eV": -4.3, "dipole_D": 3.63, "spin_in_other_methods": {"LDA": 2}, "next_configuration_eV": 0.15, "starts_tried": 19}, {"distance_Å": 0.8, "screening": 0.0219, "electrons": "30 σ, 30 π, 10 δ", "spin": 4, "S²": 6.02, "highest_filled_level_eV": -3.91, "dipole_D": 5.08, "next_configuration_eV": 0.1, "starts_tried": 23}, {"distance_Å": 0.9, "screening": 0.0162, "electrons": "30 σ, 30 π, 10 δ", "spin": 4, "S²": 6.03, "highest_filled_level_eV": -3.73, "dipole_D": 5.85, "next_configuration_eV": 0.12, "starts_tried": 22}, {"distance_Å": 1.0, "screening": 0.0125, "electrons": "30 σ, 30 π, 10 δ", "spin": 4, "S²": 6.05, "highest_filled_level_eV": -3.86, "dipole_D": 5.8, "next_configuration_eV": 0.53, "starts_tried": 18}, {"distance_Å": 1.1, "screening": 0.00984, "electrons": "30 σ, 30 π, 10 δ", "spin": 4, "S²": 6.06, "highest_filled_level_eV": -4.06, "dipole_D": 5.04, "starts_tried": 18}, {"distance_Å": 1.2, "screening": 0.00764, "electrons": "30 σ, 30 π, 10 δ", "spin": 4, "S²": 6.07, "highest_filled_level_eV": -3.33, "dipole_D": 4.73, "spin_in_other_methods": {"MP2": 0, "CCSD(T)": 0}, "next_configuration_eV": 0.57, "starts_tried": 19}, {"distance_Å": 1.3, "screening": 0.00574, "electrons": "30 σ, 32 π, 8 δ", "spin": 0, "S²": 0.0, "highest_filled_level_eV": -3.63, "dipole_D": 4.3, "next_configuration_eV": 0.54, "starts_tried": 15}, {"distance_Å": 1.4, "screening": 0.00417, "electrons": "30 σ, 32 π, 8 δ", "spin": 0, "S²": 0.0, "highest_filled_level_eV": -3.68, "dipole_D": 4.75, "next_configuration_eV": 0.97, "starts_tried": 15}, {"distance_Å": 1.5, "screening": 0.00297, "electrons": "30 σ, 32 π, 8 δ", "spin": 0, "S²": 0.0, "highest_filled_level_eV": -3.7, "dipole_D": 5.2, "starts_tried": 15}, {"distance_Å": 1.6, "screening": 0.00207, "electrons": "30 σ, 32 π, 8 δ", "spin": 0, "S²": 0.0, "highest_filled_level_eV": -3.67, "dipole_D": 5.58, "starts_tried": 15}, {"distance_Å": 1.8, "screening": 0.000918, "electrons": "30 σ, 32 π, 8 δ", "spin": 0, "S²": 0.0, "highest_filled_level_eV": -3.48, "dipole_D": 5.98, "next_configuration_eV": 0.85, "starts_tried": 15}, {"distance_Å": 2.0, "screening": 0.000286, "electrons": "30 σ, 32 π, 8 δ", "spin": 0, "S²": 0.0, "highest_filled_level_eV": -3.19, "dipole_D": 6.08, "next_configuration_eV": 0.52, "starts_tried": 15}, {"distance_Å": 2.2, "screening": -5.28e-05, "electrons": "30 σ, 32 π, 8 δ", "spin": 0, "S²": 0.0, "highest_filled_level_eV": -2.95, "dipole_D": 6.14, "spin_in_other_methods": {"Hartree–Fock": 4}, "next_configuration_eV": 0.25, "starts_tried": 20}, {"distance_Å": 2.4, "screening": -0.000256, "electrons": "32 σ, 30 π, 8 δ", "spin": 4, "S²": 6.01, "highest_filled_level_eV": -3.36, "dipole_D": 2.87, "spin_in_other_methods": {"ωB97M-V": 0, "MP2": 0, "CCSD(T)": 0}, "next_configuration_eV": 0.04, "starts_tried": 21}]}, "convergence_with_the_basis": [{"distance_Å": 0.35, "r²SCAN_eV": {"double_zeta": 3557.2, "triple_zeta": 3510.6, "quadruple_zeta": 3498.2}, "triple_over_quadruple_in_%": 0.4}, {"distance_Å": 0.8, "r²SCAN_eV": {"double_zeta": 296.6, "triple_zeta": 291.8, "quadruple_zeta": 291.2}, "triple_over_quadruple_in_%": 0.2}, {"distance_Å": 1.4, "r²SCAN_eV": {"double_zeta": 32.11, "triple_zeta": 31.79, "quadruple_zeta": 31.7}, "triple_over_quadruple_in_%": 0.3}, {"distance_Å": 1.8, "r²SCAN_eV": {"double_zeta": 5.58, "triple_zeta": 5.444, "quadruple_zeta": 5.422}, "triple_over_quadruple_in_%": 0.4}], "against_VASP": {"about": "How close VASP's PAW files can come. These are other runs than those above: r²SCAN without spin and with Fermi smearing of 0.3 eV, for the pair and its atoms, so that both codes treat spin and occupations alike. The values are free energies. VASP had its PBE-made files, a cubic box of 11 Å and the stated cutoff. Its error is against PySCF with all electrons, and includes those of its frozen cores, its overlapping spheres, its cutoff and its box, and that of PySCF's basis. The box's reached 3.5% in tests with Cs, at 3 eV. VASP's error is given as a percentage only where the all-electron repulsion is over 3 eV. A null is a run that didn't converge or finish, as VASP's may not where its spheres overlap far.", "values": [{"distance_Å": 0.9, "all_electrons_eV": 193.2, "VASP_eV": {"Al and La_s at 400 eV": 70.14, "Al and La at 400 eV": 127.8, "Al_sv_GW and La_GW at 900 eV": 163.9}, "error_in_%": {"Al and La_s at 400 eV": -63.7, "Al and La at 400 eV": -33.8, "Al_sv_GW and La_GW at 900 eV": -15.2}}, {"distance_Å": 1.0, "all_electrons_eV": 134.6, "VASP_eV": {"Al and La_s at 400 eV": 53.73, "Al and La at 400 eV": 103.0, "Al_sv_GW and La_GW at 900 eV": 116.7}, "error_in_%": {"Al and La_s at 400 eV": -60.1, "Al and La at 400 eV": -23.5, "Al_sv_GW and La_GW at 900 eV": -13.3}}, {"distance_Å": 1.1, "all_electrons_eV": 96.8, "VASP_eV": {"Al and La_s at 400 eV": 43.05, "Al and La at 400 eV": 83.8, "Al_sv_GW and La_GW at 900 eV": 87.63}, "error_in_%": {"Al and La_s at 400 eV": -55.5, "Al and La at 400 eV": -13.4, "Al_sv_GW and La_GW at 900 eV": -9.5}}, {"distance_Å": 1.2, "all_electrons_eV": 68.74, "VASP_eV": {"Al and La_s at 400 eV": 35.42, "Al and La at 400 eV": 64.79, "Al_sv_GW and La_GW at 900 eV": 65.78}, "error_in_%": {"Al and La_s at 400 eV": -48.5, "Al and La at 400 eV": -5.8, "Al_sv_GW and La_GW at 900 eV": -4.3}}, {"distance_Å": 1.3, "all_electrons_eV": 47.47, "VASP_eV": {"Al and La_s at 400 eV": 29.15, "Al and La at 400 eV": 46.07, "Al_sv_GW and La_GW at 900 eV": 46.86}, "error_in_%": {"Al and La_s at 400 eV": -38.6, "Al and La at 400 eV": -2.9, "Al_sv_GW and La_GW at 900 eV": -1.3}}, {"distance_Å": 1.4, "all_electrons_eV": 32.21, "VASP_eV": {"Al and La_s at 400 eV": 23.25, "Al and La at 400 eV": 31.68, "Al_sv_GW and La_GW at 900 eV": 32.07}, "error_in_%": {"Al and La_s at 400 eV": -27.8, "Al and La at 400 eV": -1.6, "Al_sv_GW and La_GW at 900 eV": -0.4}}, {"distance_Å": 1.5, "all_electrons_eV": 21.56, "VASP_eV": {"Al and La_s at 400 eV": 17.67, "Al and La at 400 eV": 21.39, "Al_sv_GW and La_GW at 900 eV": 21.55}, "error_in_%": {"Al and La_s at 400 eV": -18.0, "Al and La at 400 eV": -0.8, "Al_sv_GW and La_GW at 900 eV": -0.1}}, {"distance_Å": 1.6, "all_electrons_eV": 14.25, "VASP_eV": {"Al and La_s at 400 eV": 12.8, "Al and La at 400 eV": 14.22, "Al_sv_GW and La_GW at 900 eV": 14.27}, "error_in_%": {"Al and La_s at 400 eV": -10.2, "Al and La at 400 eV": -0.3, "Al_sv_GW and La_GW at 900 eV": 0.1}}, {"distance_Å": 1.8, "all_electrons_eV": 5.836, "VASP_eV": {"Al and La_s at 400 eV": 5.806, "Al and La at 400 eV": 5.855, "Al_sv_GW and La_GW at 900 eV": 5.859}, "error_in_%": {"Al and La_s at 400 eV": -0.5, "Al and La at 400 eV": 0.3, "Al_sv_GW and La_GW at 900 eV": 0.4}}, {"distance_Å": 2.0, "all_electrons_eV": 1.815, "VASP_eV": {"Al and La_s at 400 eV": 1.909, "Al and La at 400 eV": 1.841, "Al_sv_GW and La_GW at 900 eV": 1.845}}, {"distance_Å": 2.2, "all_electrons_eV": -0.137, "VASP_eV": {"Al and La_s at 400 eV": -0.069, "Al and La at 400 eV": -0.099, "Al_sv_GW and La_GW at 900 eV": -0.09}}]}, "notes_on_the_results": {"doubts": ["CCSD(T) gave no result at 0.35 Å, as it or its Hartree–Fock run didn't converge, or its frozen orbitals had no gap above them in the smaller basis."]}, "run_times": ["a free atom's levels in PySCF, in r²SCAN and then Hartree–Fock, to choose its frozen core, 2 runs (1 atoms): 2 to 38 s each on 16 vCPUs (AMD EPYC).", "all-electron runs of a free atom in PySCF: a search of its configurations in r²SCAN, and then LDA, PBE0, ωB97M-V, Hartree–Fock, MP2 and CCSD(T), 2 runs (1 atoms): 10 to 257 s each on 16 vCPUs (AMD EPYC).", "all-electron runs of the pair at each distance in PySCF: a search of its configurations in r²SCAN, and then LDA, PBE0, ωB97M-V, Hartree–Fock, MP2 and CCSD(T) (2 atoms): 5,168 s on 32 vCPUs (Intel Xeon).", "a search of the pair's configurations, in all-electron Hartree–Fock in PySCF (2 atoms): 5,689 s on 16 vCPUs (AMD EPYC).", "all-electron runs of a free atom in PySCF, from each high-spin filling of its s and d orbitals: r²SCAN, LDA, PBE0, ωB97M-V, Hartree–Fock, MP2 and CCSD(T) (1 atoms): 652 s on 16 vCPUs (Intel Xeon).", "all-electron r²SCAN single points without spin in PySCF, of the pair and its atoms (2 atoms): 114 s on 16 vCPUs (AMD EPYC)."]}